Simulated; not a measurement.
{"formula": "Ba3SrIr2O9", "space_group": "C2/c", "property": "pair of antisites", "of": {"defect": "Ba and Sr on each other's sites", "charge": 0}, "method": {"name": "r²SCAN supercell, relaxed in a fixed cell", "program": "dft", "known_error": "It wasn't checked against measurement; in our tests larger cells changed it by up to 0.52 eV, and may change it by more where the two atoms aren't neighbours or leave their sites."}, "notes": ["Two nearby atoms of unlike elements, from among Ba, Ir and Sr, were exchanged in an antiferromagnetic supercell of 120 atoms that repeats every 12.0 Å, and all atoms were relaxed in the fixed cell.", "This functional tends to spread electrons and holes that may really be localised, with a distortion and a deep level, and no starting structure was made to localise a single one.", "Only the neutral defect was calculated, though in a crystal with a gap a charged one may cost less.", "An element's sites are numbered in the order in which the structure lists them.", "The values leave out spin–orbit coupling.", "The remaining notes are on the crystal's structure and ground state.", "The magnetic orders were compared without spin–orbit coupling, which is strong on Ir, and can change which is lowest.", "r²SCAN can choose the wrong magnetic order, or give one to a crystal that really has none."], "caution": "The crystal's structure or ground state is in some doubt; see the notes after the results.", "values": {"energy_to_exchange_two_nearby_atoms_eV": 1.4}, "structure": {"cell": {"a": 6.029, "b": 10.322, "c": 14.891, "beta": 92.95}, "sites": [["Ba", "4e", 0, 0.0098, 0.25], ["Ba", "8f", 0.0076, 0.3331, 0.5899], ["Sr", "4a", 0, 0, 0], ["Ir", "8f", 0.0229, 0.336, 0.1663], ["O", "4e", 0, 0.4912, 0.25], ["O", "8f", 0.0444, 0.1817, 0.095], ["O", "8f", 0.1784, 0.4083, 0.4239], ["O", "8f", 0.2311, 0.0904, 0.8933], ["O", "8f", 0.2287, 0.2613, 0.2649]], "relaxed_in": "r²SCAN", "starting_structure": "a calculated one from the Materials Project"}, "ground_state": {"method": "r²SCAN", "program": "dft", "energy_above_hull_meV_per_atom": 13, "magnetic_order": "antiferromagnetic"}, "notes_on_the_results": {"notes": ["The cheapest pair is Ba1–Sr (3.72 Å), whose exchange takes 1.40 eV.", "The mean distance to the atoms that were nearest to each site goes from 2.86 to 2.66 Å with Sr on Ba1's site (6 O, which end at 2.51 to 2.76 Å) and from 2.37 to 2.48 Å with Ba on Sr's site (6 O).", "It has a net moment of 0.47 μB. This cell's electrons don't divide between the spins in whole numbers, as a lone defect's would, so its moment is unsure. The crystal's gap in r²SCAN is 0.05 eV, and the swap leaves 1.2 electrons in the conduction band or near it, and 1.2 holes in the valence band or near it. In so small a cell, the swap's energy can lie 0.5 eV from a lone one's.", "A learned potential (PET-OMat) gave DFT its first guesses, and found no other low minimum by pushing the atoms around this pair, leaving aside any in which it goes back. Also relaxed: Ba2–Sr (3.69 Å), 0.14 eV higher; Ba2–Sr (3.74 Å), 0.14 eV higher; Ba2–Sr (3.70 Å), 0.19 eV higher. Further pairs were relaxed only with that potential, which puts Ir–Sr (4.26 Å), Ir–Sr (4.24 Å), Ba2–Ir (3.64 Å) and 6 more higher, though it can misrank them.", "The remaining notes are on the crystal's structure and ground state.", "Without a U, the gap in r²SCAN of a compound with moments on an open d shell can be several times too narrow.", "By the formula's charges, its Ir has four 5d electrons, and in an octahedron spin–orbit coupling usually leaves such an ion with no moment (J = 0). So the real crystal may well have no moments on Ir, and no order of them. In our tests K₂OsBr₆ and Ba₂YIrO₆ kept their moments even with the coupling, though both are really non-magnetic (Warzanowski et al., doi:10.1103/PhysRevB.108.125120, 2023; and Hammerath et al., arXiv:1707.06027, 2017)."]}, "run_times": {"this_property": ["Choice of a supercell: 2 s on 16 vCPUs (AMD EPYC).", "The learned potential PET-OMat, relaxations of a supercell with an antisite pair (120 atoms, 13 defect positions): 5.2 min on 16 vCPUs (AMD EPYC).", "r²SCAN relaxation in a fixed cell, 6 runs (120 atoms, 12 k-points, spin-polarised): from 5.7 min (5 steps) to 7.2 min (6 steps) on 16 vCPUs (AMD EPYC), summing to 39 min.", "r²SCAN single point, 2 runs (60 atoms, spin-polarised): 25 s (24 k-points) and 1.9 min (162 k-points) on 16 vCPUs (AMD EPYC).", "r²SCAN single point, 3 runs (120 atoms, 81 k-points, spin-polarised): 11 to 15 min each on 32 vCPUs (AMD EPYC), summing to 37 min.", "Together these used 32 vCPU-hours.", "Its runs, timed or not, include those on the perfect crystal."]}}